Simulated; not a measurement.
{"formula": "NiAuZn4", "space_group": "C2/m", "property": "relaxed structure and formation energy", "method": {"name": "r²SCAN", "program": "dft", "known_error": "On alloys and other crystals with few anions or none in our tests, it missed measured formation enthalpies by 0.05 eV per atom and volumes by 1.5% on average. Its competing phases and elements may have used any of our builds. Put on one zero, their energies agreed within 0.13 meV per atom in nine of ten, but about one magnetic run in fifty ended in another state."}, "notes": ["A learned potential took the relaxation's first steps, and DFT finished it. No distortion of lower symmetry was looked for, except any that an order of spins or orbitals brings, so the crystal may be unstable against one.", "The values with spin–orbit coupling rest on a further run, with no atom moved. All the others leave it out.", "The hull is built from a list of measured and predicted phases of these elements, in the same method. Most of those were relaxed by a learned potential and then loosely by DFT, which in a few left the potential's cell as it was.", "In our tests the cohesive energies of 22 transition metals missed by 0.4 eV per atom on average, and a compound carries its elements' errors in proportion.", "The states at the Fermi level are averaged over about 0.1 eV.", "A label such as Zn1 counts that element's sites, in the structure's order.", "The formation energy is relative to ferromagnetic fcc Ni, fcc Au and hcp Zn.", "Our list of phases has no other structure of this formula, so none was compared."], "structure": {"cell": {"a": 8.61, "b": 3.566, "c": 5.655, "beta": 108.66}, "sites": [["Ni", "2a", 0, 0, 0], ["Au", "2c", 0, 0, 0.5], ["Zn", "4i", 0.334, 0, 0.1508], ["Zn", "4i", 0.3387, 0, 0.6904]], "relaxed_in": "r²SCAN", "before_relaxation": {"source": "a calculated one from the Alexandria database", "space_group": "C2/m", "cell": {"a": 8.868, "b": 3.583, "c": 5.737, "beta": 108.81}, "sites": [["Ni", "2a", 0, 0, 0], ["Au", "2c", 0, 0, 0.5], ["Zn", "4i", 0.3363, 0, 0.1508], ["Zn", "4i", 0.3377, 0, 0.6888]]}}, "values": {"formation_energy_eV_per_atom": -0.164, "energy_above_hull_meV_per_atom": 49, "cohesive_energy_eV_per_atom": 2.49, "band_gap_eV": 0.0, "states_at_fermi_level_per_eV_per_atom": 0.32, "unenhanced_sommerfeld_coefficient_mJ_per_K2_per_mol_of_atoms": 0.76, "density_g_per_cm3": 10.44, "volume_Å3_per_atom": 13.71, "magnetic_order": "none", "formation_energy_with_spin_orbit_eV_per_atom": -0.172, "band_gap_with_spin_orbit_eV": 0.0, "states_at_fermi_level_with_spin_orbit_per_eV_per_atom": 0.33, "dimensions_of_bonding": 3, "is_polar": false, "nearest_neighbours_Å": {"Ni–Zn": 2.57, "Zn–Zn": 2.57, "Au–Zn": 2.69}, "neighbours": {"Ni": "10 Zn (4 at 2.57, 4 at 2.59 and 2 at 2.73 Å) and 2 Au at 2.83 Å [cuboctahedron]", "Au": "10 Zn (4 at 2.69, 4 at 2.71 and 2 at 2.77 Å) and 2 Ni at 2.83 Å [cuboctahedron]", "Zn1": "7 Zn (6 at 2.57 to 2.67 and 1 at 3.04 Å), 3 Ni (2 at 2.59 and 1 at 2.73 Å) and 2 Au at 2.71 Å [cuboctahedron]", "Zn2": "2 Ni at 2.57 Å, 7 Zn at 2.62 to 3.04 Å and 3 Au (2 at 2.69 and 1 at 2.77 Å) [cuboctahedron]"}, "shortest_distances_of_other_pairs_Å": {"Ni–Ni": 3.57, "Au–Au": 3.57}, "lowest_mixture_of_other_formulas": [{"formula": "Ni16Zn53", "space_group": "Cmce", "share_of_atoms": 0.622, "formation_energy_eV_per_atom": -0.201, "structure_is_from": "the Materials Project"}, {"formula": "AuZn", "space_group": "P2_13", "share_of_atoms": 0.333, "formation_energy_eV_per_atom": -0.232, "structure_is_by_analogy": true}, {"formula": "NiZn", "space_group": "P4/mmm", "share_of_atoms": 0.045, "formation_energy_eV_per_atom": -0.254, "structure_is_from": "the Materials Project"}], "energy_above_that_mixture_meV_per_atom": 49}, "notes_on_the_results": {"notes": ["The AuZn in the mixture lies 10 meV per atom below a measured form, which is in space group Pm-3m (COD 1510322).", "No lower state came from starting with parallel or opposed spins."]}, "run_times": {"relaxation_and_ground_state": ["The learned potential PET-OMat, first guess at the structure, which DFT may not use (6 atoms): 9 s on 4 vCPUs (AMD EPYC).", "r²SCAN single point, 6 runs (6 atoms): from 11 s (400 k-points, light settings) to 22 s (450 k-points, spin-polarised, light settings) on 4 vCPUs (AMD EPYC), summing to 93 s.", "r²SCAN single point, 5 runs: from 10 s (6 atoms, 1,323 k-points) to 17 s (12 atoms, 200 k-points, spin-polarised, light settings) on 16 vCPUs (AMD EPYC), summing to 65 s.", "r²SCAN relaxation, 2 runs (6 atoms): 23 s (1,323 k-points, 7 steps) and 26 s (480 k-points, 19 steps) on 16 vCPUs (AMD EPYC).", "r²SCAN single point with band energies (6 atoms, 576 k-points, bands at 761 k-points): 11 s on 16 vCPUs (AMD EPYC).", "r²SCAN single point with density of states (6 atoms, 240 k-points, 1,920-point k-mesh for the density of states): 7 s on 16 vCPUs (AMD EPYC).", "r²SCAN+SOC single point with density of states (6 atoms, 240 k-points, 1,920-point k-mesh for the density of states): 19 s on 16 vCPUs (AMD EPYC).", "Together these used 47 vCPU-minutes."]}}